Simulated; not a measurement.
{"formula": "Tl2CuCrBr6", "space_group": "Fm-3m", "property": "Bader charges", "method": {"name": "r²SCAN+U+rVV10 (U = 1 eV on Cr), with Bader's analysis of the density", "program": "our DFT code", "known_error": "In our tests on over 100 crystals, our DFT code's and VASP's mean charges of an element differed by 0.01 e in the median, and by about 0.3 e at most, in perchlorates, where our DFT code's match a calculation with all the electrons."}, "notes": ["A Bader charge is not an oxidation state: in a salt it's usually smaller, and in an alloy it also counts how the atoms share the space.", "Our own script averages the atoms' charges, and gives any maximum of the density on a bond between two like atoms of a non-metal or metalloid to those atoms.", "The values leave out spin–orbit coupling.", "The remaining notes are on the crystal's structure and ground state.", "r²SCAN binds monovalent Cu in halides too weakly against divalent Cu and the metal, by 0.3 to 0.5 eV for each Cu atom in our tests against measurement. So it makes the real CuCl, CuBr and CuI unstable, and halides with less Cu too stable.", "In our tests on five chlorides and bromides, the gap in r²SCAN with a U was up to 1.5 eV too narrow.", "r²SCAN+U+rVV10 can choose the wrong magnetic order, or give one to a crystal that really has none."], "caution": "The crystal's structure or ground state is in some doubt; see the notes after the results.", "structure": {"cell": {"a": 10.228}, "sites": [["Tl", "8c", 0.25, 0.25, 0.25], ["Cu", "4a", 0, 0, 0], ["Cr", "4b", 0.5, 0.5, 0.5], ["Br", "24e", 0.2526, 0, 0]], "relaxed_in": "r²SCAN+U+rVV10 (U = 1 eV on Cr)", "starting_structure": "a calculated one from the Open Quantum Materials Database"}, "values": {"mean_charges_e": {"Tl": 0.75, "Cu": 0.71, "Cr": 1.43, "Br": -0.61}, "mean_basin_volumes_Å3": {"Tl": 30.8, "Cu": 11.9, "Cr": 10.4, "Br": 30.6}}, "ground_state": {"method": "r²SCAN+U+rVV10", "program": "our DFT code", "energy_above_hull_meV_per_atom": 39, "magnetic_order": "antiferromagnetic"}, "notes_on_the_results": {"notes": ["The remaining notes are on the crystal's structure and ground state.", "In its magnetic order, a distortion strains the crystal by up to 0.5% and shifts atoms by up to 0.02 Å, which is averaged out in the structure that is given."]}, "run_times": {"this_property": ["Our DFT code, r²SCAN+U+rVV10 single point with Bader charges (20 atoms, 108 k-points, spin-polarised): 34 s on 16 vCPUs (Intel Xeon)."]}}